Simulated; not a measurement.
{"material": "P2₁/m ZrTe₃(001) on P6₃/mmc Lu(10-10)", "family": "joints between two conductors", "design": {"substrate": "Lu", "film": "ZrTe3", "fit": 1}, "method": "One abrupt interface between two stoichiometric slabs in vacuum, at 0 K, with the film strained to the substrate. Each crystal was relaxed beforehand in r²SCAN+rVV10 in VASP. The learned potential PET-MAD ranked its faces and endings, and with D3 chose the arrangement, and but for a ferromagnet set the film's thinning and inner displacements and each slab's far face, which DFT holds as they are. r²SCAN+rVV10 in our DFT code (PAW, 480 eV, dipole correction) relaxed up to 6 Å on each side of the interface, and the same atoms of each slab alone, for up to three pairs of endings. The values are those of the pair with the highest work of separation less what its two cuts cost in the potential.", "check_against_measurements": {"summary": "The works were compared with published values for 30 pairs. The 6 pairs of solid elements, whose values rest on estimated surface energies, were 0.27 J/m² off (root mean square), but the 24 of a metal on a carbide, nitride or boride, mostly measured as liquid drops and then raised by 28% (the median by which the solid metals' calculated surface energies exceed their liquids' measured surface tensions), were 1.3 J/m² too high on average, and their differences hardly beat predicting none (1.15 against 1.26 J/m²). The work functions of 41 faces, nearly all of elements, were 0.31 eV off, and 0.11 eV too low on average. Works between other compounds, and the distance, are unchecked. About a fifth of the library was added after this comparison: most of its magnets, ordered alloys and semimetals, every crystal of over 24 atoms, and those with Pr, Nd or a noble gas.", "properties": {"work of separation": {"bar": "missed, with an error in a change of 1.18 J/m², against a bar of 0.45 and 1.44 for predicting no change", "least_change_taken_as_resolved": "1.45 J/m²"}, "contact potential": {"bar": "missed, with an error in a change of 0.41 eV, against a bar of 0.30 and 0.82 for predicting no change", "least_change_taken_as_resolved": "0.45 eV"}}}, "known_limit": "Where our DFT code holds a lanthanide's 4f shell in the core, it uses pslibrary's PAW files with an added f projector. That projector was set by agreement with VASP, so a repeat in VASP isn't wholly independent.", "warnings": ["The 4f electrons of Lu are held in the core, as for a trivalent atom.", "Nothing tests whether the two crystals would react, or whether this interface could be grown. Other faces, endings or oxygen contents can give very different values."], "caution": "Some of these results are doubtful; see the notes after them.", "substrate": {"formula": "Lu", "space_group": "P6_3/mmc", "lattice_lengths_A": [3.5, 3.5, 5.46], "face": "(10-10)", "cells_in_the_ending": 1, "outer_planes_before_relaxing": "Lu, Lu at 1.0 Å", "bare_work_function_eV": 3.66}, "film": {"formula": "ZrTe3", "space_group": "P2_1/m", "lattice_lengths_A": [5.916, 3.972, 10.22], "face": "(001)", "cells_in_the_ending": 1, "outer_planes_before_relaxing": "Te₂, Zr at 1.7 Å, Te at 2.9 Å", "bare_work_function_eV": 5.1}, "fit": "5 cells of ZrTe₃(001) on 6 of Lu(10-10), with [110] along [1-210], in 114.7 Å² and 128 atoms; the film is strained by +0.1% and −2.5% in the plane and +1.1% along its normal", "values": {"work_of_separation_J_per_m2": 2.13, "shortest_distance_across_A": 2.87, "contact_potential_eV": 1.44}, "standard_errors": {}, "definitions": {"work_of_separation_J_per_m2": "The energy to part the interface into two relaxed slabs, with the film still strained.", "shortest_distance_across_A": "The shortest distance between an atom of the substrate and one of the film.", "contact_potential_eV": "The film's work function less the substrate's, on the bare faces that join."}, "search": ["the learned potential PET-MAD, with D3's dispersion, relaxed 32 placings, and has a work of separation of 2.21 J/m² for this one", "Lu ends, before relaxing and in one cell of its face, in Lu, Lu at 1.0 Å", "ZrTe₃ ends, before relaxing and in one cell of its face, in Te₂, Zr at 1.7 Å, Te at 2.9 Å"], "other_endings": [], "bonding": "shortest distance across 2.87 Å (Te–Lu, the film's atom first); contacts within 1.17 times their covalent radii and 0.7 Å of both atoms' shortest: Te–Lu 27.0 per nm² at 2.87–3.52 Å, Zr–Lu 0.9 per nm² at 3.66 Å", "structure": {"cell_A": [[-7.0, 0.0, 0.0], [-3.5, -16.381, 0.0], [0.0, 0.0, 43.2]], "symbols": "Lu Lu Lu Lu Lu Lu Lu Lu Lu Lu Lu Lu Lu Lu Lu Lu Lu Lu Lu Lu Lu Lu Lu Lu Lu Lu Lu Lu Lu Lu Lu Lu Lu Lu Lu Lu Lu Lu Lu Lu Lu Lu Lu Lu Lu Lu Lu Lu Te Te Zr Te Te Zr Te Te Te Te Zr Te Te Zr Te Te Te Te Zr Te Te Zr Te Te Te Te Zr Te Te Zr Te Te Te Te Zr Te Te Zr Te Te Te Te Zr Te Te Zr Te Te Te Te Zr Te Te Zr Te Te Te Te Zr Te Te Zr Te Te Te Te Zr Te Te Zr Te Te Te Te Zr Te Te Zr Te Te", "substrate_atoms": 48, "positions_from_the_learned_potential_A": [[-5.25, -6.83, 7.2], [-7.0, -9.56, 8.2], [-3.5, -6.83, 10.07], [-5.25, -9.56, 11.07], [-5.21, -6.81, 12.93], [-6.88, -9.58, 13.97], [-3.48, -6.85, 15.75], [-5.14, -9.5, 17.1], [-5.25, -1.37, 7.2], [-7.0, -4.1, 8.2], [-3.5, -1.37, 10.07], [-5.25, -4.1, 11.07], [-5.31, -1.31, 13.22], [-7.04, -4.06, 14.02], [-3.53, -1.38, 16.04], [-5.33, -4.31, 16.85], [-1.75, -6.83, 7.2], [-3.5, -9.56, 8.2], [-7.0, -6.83, 10.07], [-8.75, -9.56, 11.07], [-1.71, -6.84, 13.0], [-3.51, -9.57, 14.0], [-6.85, -6.87, 15.72], [-8.6, -9.45, 16.67], [-1.75, -1.37, 7.2], [-3.5, -4.1, 8.2], [-7.0, -1.37, 10.07], [-1.75, -4.1, 11.07], [-1.77, -1.39, 13.16], [-3.56, -4.08, 13.96], [-7.03, -1.41, 16.39], [-1.85, -4.14, 16.78], [-5.25, -12.29, 7.2], [-7.0, -15.02, 8.2], [-3.5, -12.29, 10.07], [-5.25, -15.02, 11.07], [-5.23, -12.29, 13.06], [-6.93, -15.0, 13.94], [-3.48, -12.24, 15.98], [-5.33, -14.92, 16.98], [-8.75, -12.29, 7.2], [-3.5, -15.02, 8.2], [-7.0, -12.29, 10.07], [-8.75, -15.02, 11.07], [-8.74, -12.31, 13.12], [-3.64, -15.03, 13.99], [-6.95, -12.26, 15.99], [-8.8, -15.01, 16.42], [-6.98, -1.77, 36.0], [-2.34, -3.31, 35.98], [-7.11, -4.17, 34.29], [-2.56, -5.81, 33.13], [-1.15, -2.53, 32.06], [-3.61, -4.18, 30.92], [-1.37, -5.04, 29.22], [-5.81, -3.28, 29.16], [-1.15, -2.54, 25.81], [-3.5, -4.08, 25.75], [-1.25, -4.94, 24.06], [-5.85, -3.27, 22.95], [-2.38, -3.3, 21.84], [-6.86, -1.59, 20.8], [-1.6, -6.79, 18.03], [-7.33, -3.97, 19.24], [-4.88, -5.04, 36.0], [-7.24, -6.58, 35.98], [-5.01, -7.45, 34.29], [-7.46, -9.09, 33.13], [-6.05, -5.8, 32.06], [-8.51, -7.45, 30.92], [-6.27, -8.31, 29.22], [-3.71, -6.56, 29.16], [-6.05, -5.81, 25.81], [-8.4, -7.36, 25.75], [-6.15, -8.21, 24.06], [-3.71, -6.58, 22.77], [-7.22, -6.56, 21.78], [-4.9, -4.83, 20.73], [-7.04, -9.31, 19.36], [-4.89, -6.79, 18.57], [-2.78, -8.32, 36.0], [-5.14, -9.86, 35.98], [-2.91, -10.72, 34.29], [-5.36, -12.36, 33.13], [-3.95, -9.08, 32.06], [-6.41, -10.73, 30.92], [-4.17, -11.59, 29.22], [-8.61, -9.83, 29.16], [-3.95, -9.09, 25.81], [-6.3, -10.63, 25.75], [-4.05, -11.49, 24.06], [-8.61, -9.83, 22.83], [-5.03, -9.85, 21.85], [-2.56, -8.17, 20.53], [-5.2, -12.38, 18.72], [-2.83, -10.69, 18.99], [-7.68, -11.6, 36.0], [-3.04, -13.13, 35.98], [-7.81, -14.0, 34.29], [-10.26, -15.64, 33.13], [-8.85, -12.36, 32.06], [-4.31, -14.0, 30.92], [-9.07, -14.87, 29.22], [-6.51, -13.11, 29.16], [-8.85, -12.36, 25.81], [-4.2, -13.91, 25.75], [-8.95, -14.77, 24.06], [-6.45, -13.19, 22.96], [-3.01, -13.15, 21.82], [-7.54, -11.69, 20.84], [-10.13, -15.66, 19.0], [-7.69, -13.9, 18.88], [-5.58, -14.87, 36.0], [-4.44, -0.03, 35.98], [-2.21, -0.89, 34.29], [-4.66, -2.53, 33.13], [-6.75, -15.63, 32.06], [-5.71, -0.9, 30.92], [-3.47, -1.76, 29.22], [-0.91, -0.01, 29.16], [-6.75, -15.64, 25.81], [-5.6, -0.81, 25.75], [-3.35, -1.66, 24.06], [-0.94, -0.0, 22.93], [-4.38, -0.01, 21.82], [-5.44, -14.77, 20.7], [-4.58, -2.44, 18.94], [-2.12, -0.86, 18.89]], "relaxed_positions_A": [[-5.25, -6.83, 7.2], [-7.0, -9.56, 8.2], [-3.5, -6.83, 10.07], [-5.25, -9.56, 11.07], [-5.27, -6.8, 13.06], [-6.95, -9.59, 14.1], [-3.52, -6.79, 15.88], [-5.19, -9.48, 17.12], [-5.25, -1.37, 7.2], [-7.0, -4.1, 8.2], [-3.5, -1.37, 10.07], [-5.25, -4.1, 11.07], [-5.29, -1.3, 13.2], [-7.08, -4.01, 14.1], [-3.55, -1.38, 16.07], [-5.37, -4.19, 16.89], [-1.75, -6.83, 7.2], [-3.5, -9.56, 8.2], [-7.0, -6.83, 10.07], [-8.75, -9.56, 11.07], [-1.76, -6.83, 13.07], [-3.52, -9.56, 14.08], [-7.0, -6.79, 15.95], [-8.68, -9.38, 16.86], [-1.75, -1.37, 7.2], [-3.5, -4.1, 8.2], [-7.0, -1.37, 10.07], [-1.75, -4.1, 11.07], [-1.8, -1.35, 13.16], [-3.53, -4.04, 14.07], [-7.05, -1.33, 16.24], [-1.86, -4.09, 17.05], [-5.25, -12.29, 7.2], [-7.0, -15.02, 8.2], [-3.5, -12.29, 10.07], [-5.25, -15.02, 11.07], [-5.24, -12.27, 13.15], [-6.93, -14.96, 14.04], [-3.51, -12.19, 16.07], [-5.3, -14.96, 17.13], [-8.75, -12.29, 7.2], [-3.5, -15.02, 8.2], [-7.0, -12.29, 10.07], [-8.75, -15.02, 11.07], [-8.76, -12.32, 13.2], [-3.63, -15.04, 14.04], [-7.0, -12.24, 16.2], [-8.79, -14.97, 16.52], [-6.86, -1.91, 36.12], [-2.22, -3.45, 36.09], [-6.99, -4.32, 34.4], [-2.44, -5.96, 33.24], [-1.03, -2.67, 32.17], [-3.49, -4.32, 31.03], [-1.25, -5.18, 29.33], [-5.69, -3.43, 29.27], [-1.03, -2.68, 25.92], [-3.38, -4.23, 25.86], [-1.13, -5.08, 24.17], [-5.73, -3.41, 23.07], [-2.26, -3.44, 21.95], [-6.77, -1.67, 20.94], [-1.82, -6.78, 18.33], [-7.16, -4.08, 19.42], [-4.76, -5.19, 36.12], [-7.12, -6.73, 36.09], [-4.89, -7.59, 34.4], [-7.34, -9.23, 33.24], [-5.93, -5.95, 32.17], [-8.39, -7.6, 31.03], [-6.15, -8.46, 29.33], [-3.59, -6.7, 29.27], [-5.93, -5.96, 25.92], [-8.28, -7.5, 25.86], [-6.03, -8.36, 24.17], [-3.58, -6.72, 22.88], [-7.09, -6.72, 21.93], [-4.79, -4.95, 20.87], [-6.98, -9.4, 19.44], [-5.17, -6.76, 18.4], [-2.66, -8.47, 36.12], [-5.02, -10.0, 36.09], [-2.79, -10.87, 34.4], [-5.24, -12.51, 33.24], [-3.83, -9.23, 32.17], [-6.29, -10.87, 31.03], [-4.05, -11.74, 29.33], [-8.49, -9.98, 29.27], [-3.83, -9.23, 25.92], [-6.18, -10.78, 25.86], [-3.93, -11.64, 24.17], [-8.45, -10.03, 23.05], [-4.91, -10.0, 21.96], [-2.39, -8.48, 20.84], [-5.09, -12.43, 18.83], [-2.69, -10.88, 19.08], [-7.56, -11.74, 36.12], [-2.92, -13.28, 36.09], [-7.69, -14.14, 34.4], [-10.14, -15.79, 33.24], [-8.73, -12.5, 32.17], [-4.19, -14.15, 31.03], [-8.95, -15.01, 29.33], [-6.39, -13.26, 29.27], [-8.73, -12.51, 25.92], [-4.08, -14.06, 25.86], [-8.83, -14.91, 24.17], [-6.32, -13.3, 23.06], [-2.9, -13.31, 21.92], [-7.41, -11.8, 20.94], [-10.08, -15.85, 19.01], [-7.56, -14.0, 18.99], [-5.46, -15.02, 36.12], [-4.32, -0.18, 36.09], [-2.09, -1.04, 34.4], [-4.54, -2.68, 33.24], [-6.63, -15.78, 32.17], [-5.59, -1.05, 31.03], [-3.35, -1.91, 29.33], [-0.79, -0.15, 29.27], [-6.63, -15.79, 25.92], [-5.48, -0.95, 25.86], [-3.23, -1.81, 24.17], [-0.84, -0.15, 23.07], [-4.27, -0.14, 21.92], [-5.33, -14.93, 20.79], [-4.5, -2.56, 19.08], [-2.06, -1.06, 18.85]], "largest_force_eV_per_A": 0.022}, "notes_on_the_results": {"warnings": ["The interface has rearranged, moving an atom of Te in ZrTe₃ by 1.3 Å. The work includes that, and another search could end elsewhere."]}, "run_times": ["structure search with the learned potential PET-MAD and D3 (128 atoms): 144 s on 16 vCPUs (AMD EPYC).", "r²SCAN+rVV10 relaxation of a slab in our DFT code, 3 runs (48 to 128 atoms): 104 to 3,888 s each on 16 vCPUs (AMD EPYC, Intel Xeon).", "r²SCAN+rVV10 single point of a slab in our DFT code (128 atoms): 328 s on 60 vCPUs (AMD EPYC).", "r²SCAN+rVV10 single point of a slab in our DFT code (48 atoms): 150 s on 16 vCPUs (AMD EPYC).", "r²SCAN+rVV10 relaxation of a slab in our DFT code (80 atoms): 110 s on 16 vCPUs (AMD EPYC).", "r²SCAN+rVV10 single point of a slab in our DFT code (80 atoms): 91 s on 16 vCPUs (AMD EPYC).", "a step, with no result as it stopped with an error, 2 runs: 4 s each on 16 vCPUs (AMD EPYC)."]}